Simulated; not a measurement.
{"formula": "Sr3Al2WO9", "space_group": "P-3m1", "property": "Bader charges", "method": {"name": "r²SCAN, with Bader's analysis of the density", "program": "our DFT code", "known_error": "In our tests on over 100 crystals, our DFT code's and VASP's mean charges of an element differed by 0.01 e in the median, and by about 0.3 e at most, in perchlorates, where our DFT code's match a calculation with all the electrons."}, "notes": ["Sites are numbered by element in the order of the structure's list, and are given only where an element's atoms differ by 0.05 e or more.", "A Bader charge is not an oxidation state: in a salt it's usually smaller, and in an alloy it also counts how the atoms share the space.", "Our own script averages the atoms' charges, and gives any maximum of the density on a bond between two like atoms of a non-metal or metalloid to those atoms.", "The values leave out spin–orbit coupling.", "The remaining notes are on the crystal's structure and ground state.", "The gap in r²SCAN is typically 20 to 30% too narrow, by our tests.", "With spin–orbit coupling a gap in r²SCAN is usually too narrow, so it needn't be nearer the real one than the gap without."], "values": {"mean_charges_e": {"Sr": 1.62, "Al": 2.6, "W": 3.1, "O": -1.46}, "charges_of_unlike_sites_e": {"O1": -1.64, "O2": -1.37}, "mean_basin_volumes_Å3": {"Sr": 14.9, "Al": 3.2, "W": 8.3, "O": 12.3}}, "structure": {"cell": {"a": 5.426, "c": 6.684}, "sites": [["Sr", "1a", 0, 0, 0], ["Sr", "2d", "1/3", "2/3", 0.3143], ["Al", "2d", "1/3", "2/3", 0.8522], ["W", "1b", 0, 0, 0.5], ["O", "3e", 0.5, 0, 0], ["O", "6i", 0.1669, 0.8331, 0.6651]], "relaxed_in": "r²SCAN", "starting_structure": "a calculated one from the Alexandria database"}, "ground_state": {"method": "r²SCAN", "program": "our DFT code", "energy_above_hull_meV_per_atom": 0, "magnetic_order": "none"}, "run_times": {"this_property": ["Our DFT code, r²SCAN single point with Bader charges (15 atoms, 288 k-points): 17 s on 4 vCPUs (AMD EPYC)."]}}